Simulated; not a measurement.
{"formula": "PbZrO3", "space_group": "R-3", "property": "dielectric response", "method": {"name": "r²SCAN perturbation theory for the field, and r²SCAN+rVV10 finite displacements for the vibrations, at 0 K", "program": "dft", "known_error": "In our tests of r²SCAN on salts of Pb or Bi, without spin–orbit coupling, the static permittivity was typically 17% from the measured one and up to 68% (12 crystals), and no electronic permittivity under 10 was compared with a measurement."}, "notes": ["The indices and the reflectance, at normal incidence, hold well below the gap and above the vibrations, and the polarisability is by Clausius and Mossotti's relation. A single permittivity is a mean over directions, and the single index and the reflectance follow from the mean electronic permittivity. The principal indices are listed lowest first, and the birefringence is their spread.", "Tensors have x along a and y in the plane of a and b, and a Born tensor is that of the atom at its site's listed position, with a row for each direction of the field.", "The listed frequencies are harmonic, at Γ and transverse, with each degenerate set given once. Stability away from Γ wasn't calculated.", "The remaining notes are on the crystal's structure and ground state.", "The gap in r²SCAN+rVV10 is typically 20 to 30% too narrow, by our tests.", "With spin–orbit coupling a gap in r²SCAN+rVV10 is usually too narrow, so it needn't be nearer the real one than the gap without."], "caution": "The crystal's structure or ground state is in some doubt; see the notes after the results.", "structure": {"cell": {"a": 5.561, "c": 18.403}, "sites": [["Pb", "6c", 0, 0, 0.1203], ["Zr", "6c", 0, 0, 0.3367], ["O", "18f", 0.0042, 0.3652, 0.939]], "relaxed_in": "r²SCAN+rVV10", "starting_structure": "a calculated one from the Alexandria database"}, "values": {"static_permittivity": 18.1, "electronic_permittivity": 4.84, "ionic_permittivity": 13.3, "refractive_index": 2.2, "principal_refractive_indices": [2.126, 2.236, 2.236], "birefringence": 0.11, "reflectance_below_the_gap": 0.141, "electronic_polarisability_Å3_per_formula_unit": 11.0, "static_permittivity_tensor": [[20.7, 0, 0], [0, 20.7, 0], [0, 0, 12.9]], "electronic_permittivity_tensor": [[5.0, 0, 0], [0, 5.0, 0], [0, 0, 4.52]], "born_charges_e": [{"site": "Pb", "mean": 3.01, "tensor": [[3.03, 0.01, 0], [-0.01, 3.03, 0], [0, 0, 2.96]]}, {"site": "Zr", "mean": 5.41, "tensor": [[6.01, -0.06, 0], [0.06, 6.01, 0], [0, 0, 4.22]]}, {"site": "O", "mean": -2.81, "tensor": [[-3.07, -0.04, 0.94], [-0.08, -2.95, -1.13], [0.76, -0.95, -2.39]]}], "infrared_active_frequencies_cm-1": [119, 136, 259, 296, 372, 444, 460, 622], "permittivity_that_each_adds": [1.4, 1.48, 4.97, 0.0, 3.69, 0.34, 1.4, 0.0], "other_optical_frequencies_cm-1": [90, 98, 116, 171, 271, 300, 415, 443, 496, 650], "highest_polar_longitudinal_frequency_cm-1": 647}, "measured": ["Measured on PbZrO3 (Pbam): electronic permittivity 4.8.", "Measured on PbZrO3 (Pbam): refractive index 2.16 (at 589 nm, least principal value).", "Measured on PbZrO3 (Pbam): refractive index 2.2 (at 589 nm, greatest principal value).", "Measured on PbZrO3 (Pbam): refractive index 2.18 (at 589 nm, middle principal value).", "Measured on PbZrO3 (Pbam): static permittivity 200.", "Measured on PbZrO3 (orthorhombic): static permittivity 80 (ceramic, 298 K).", "Measured on PbZrO3 (Pbam): static permittivity 110 (ceramic, 293 K, at 1 MHz)."], "ground_state": {"method": "r²SCAN+rVV10", "program": "dft", "energy_above_hull_meV_per_atom": 89, "magnetic_order": "none"}, "notes_on_the_results": {"notes": ["Of the 13.3 that the ions add to the mean permittivity, 4.97 comes from the vibration at 259 cm⁻¹ (kinetic energy 76% O and 24% Zr), 3.69 from that at 372 cm⁻¹ (92% O) and 1.48 from that at 136 cm⁻¹ (41% Zr, 40% Pb and 19% O). The lowest vibration that adds 0.1 or more is at 119 cm⁻¹ (41% O, 35% Pb and 24% Zr), and adds 1.40. The polar vibrations' mean frequency, weighted by what each adds and taken over inverse squares, is 215 cm⁻¹.", "The lowest optical vibration's kinetic energy is 97% Pb, and the highest one's 99% O.", "The structure's symmetry forbids piezoelectricity.", "The remaining notes are on the crystal's structure and ground state.", "Another structure of this formula, a measured one (COD 2003071) in space group Pbam, lies 63 meV per atom below the crystal."]}, "run_times": {"this_property": ["r²SCAN+rVV10 finite-difference Γ-point phonons with their ground state (10 atoms, 4×4×4 k-mesh): 35 s on 16 vCPUs (Intel Xeon).", "r²SCAN DFPT permittivity and Born charges with their ground state (10 atoms, 4×4×4 k-mesh, further k-points of its own for the field's response): 7 s on 16 vCPUs (AMD EPYC).", "Together these used 11 vCPU-minutes."]}}